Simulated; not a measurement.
{"formula": "Re0.75Hf0.25", "space_group": "P6_3/mmc", "property": "random alloy", "of": {"alloy": "Re1-xHfx", "x": 0.25}, "method": {"name": "r²SCAN on a special quasirandom cell of 60 atoms, at 0 K and without the entropy of mixing", "program": "The DFT code, and icet 4.0 for the arrangement", "known_error": "In our tests on six alloys of two metals, the mixing energy missed the measured or fitted one by 17 meV per atom on average, and by 48 in Cu–Au."}, "notes": ["Neither end member was found to have moments, and the cell was calculated without spin.", "The distances are means over each shared site's 12 nearest atoms in the structure that is given, and leave out any bond that the cell has formed since.", "The formation energy is relative to hcp Re and hcp Hf.", "Our list of phases has no other structure of this formula, so none was compared."], "caution": "Some of these results are doubtful; see the notes after them.", "structure": {"cell": {"a": 2.895, "c": 4.497}, "sites": [[{"Re": 0.75, "Hf": 0.25}, "2c", "1/3", "2/3", 0.25]], "relaxed_in": "r²SCAN", "starting_structure": "one between the relaxed Re and Hf, both begun in the structure of Re, which is a measured one from the Crystallography Open Database"}, "values": {"mixing_energy_meV_per_atom": -24.2, "interaction_parameter_eV_per_shared_site": -0.129, "formation_energy_eV_per_atom": -0.024, "density_g_per_cm3": 19.11, "volume_Å3_per_atom": 16.01, "volume_above_vegards_law_percent": -0.6, "mean_lengths_of_the_given_structures_bonds_Å": {"Re–Re": 2.88, "Re–Hf": 2.9, "Hf–Hf": 2.97}}, "ground_state": {"method": "r²SCAN", "program": "dft", "energy_above_hull_meV_per_atom": 339}, "notes_on_the_results": {"notes": ["The cell didn't keep the structure that is given, since the atoms of one kind of site moved 0.42 Å together, its atoms lie 0.40 Å (rms) from their sites and it was strained by 11%, so its values are those of a distorted form.", "Among measured and predicted phases the hull is of Hf5Re24 (I-43m) and HfRe2 (P6_3/mmc), and lies 363 meV per atom below the end members in this structure, from which the mixing energy is taken.", "The mixing energy takes the end members on the cell's own k-points, and would be −23.9 meV per atom with them on their usual meshes. In our tests on small cells of metals, the k-points left errors of up to 4 meV per atom in the mixing energy.", "The structure is the supercell's average, in Re's symmetry, and the atoms lie up to 0.53 Å from its sites. A learned potential took the relaxation's first steps, and DFT finished it."]}, "run_times": {"this_property": ["r²SCAN single point, 8 runs (2 atoms): from 1 s (2,250 k-points, light settings) to 2.0 min (3,600 k-points) on 4 vCPUs, summing to 3.1 min.", "r²SCAN single point (60 atoms, 120 k-points): 30 min on 16 vCPUs (AMD EPYC).", "r²SCAN relaxation, 4 runs (2 atoms): from 8 s (3,564 k-points, 4 steps) to 27 s (5,733 k-points, 4 steps) on 4 vCPUs (AMD EPYC), summing to 75 s.", "r²SCAN relaxation (60 atoms, 48 k-points, 4 steps): 35 min on 16 vCPUs (AMD EPYC).", "r²SCAN single point with band energies, 2 runs (2 atoms): 8 s (1,152 k-points, bands at 356 k-points) and 10 s (1,764 k-points, bands at 502 k-points) on 4 vCPUs.", "r²SCAN single point with density of states (2 atoms, 5,733 k-points): 4 s on 4 vCPUs (AMD EPYC).", "r²SCAN+SOC single point with density of states (2 atoms, 5,733 k-points): 13 s on 16 vCPUs (AMD EPYC).", "The learned potential PET-MAD, first guess at the structure, which DFT may not use (2 atoms): 12 s on 4 vCPUs (Intel Xeon).", "The learned potential PET-MAD, relaxations of the shaken end members, with the choice of their supercell (60 atoms): 30 s on 4 vCPUs (Intel Xeon).", "icet and the learned potential PET-MAD, search for a special quasirandom structure, and its relaxation to start DFT from (60 atoms): 45 s on 4 vCPUs (Intel Xeon).", "r²SCAN relaxation, unconverged, 3 runs (60 atoms, 48 k-points, 6 steps): 27 to 71 min each on 16 vCPUs (AMD EPYC), summing to 2.3 h.", "Together these used 55 vCPU-hours.", "Of these, the runs added for a random alloy's supercell used 55 vCPU-hours.", "Its runs, timed or not, include those on its pure end members."]}}